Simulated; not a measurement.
{"subject": "Diffusion of one Pt adatom at an A step (with a square microfacet) of Pd(111)", "series": ["Adatoms at an A step (with a square microfacet) of Pd(111), in which the adatom changes", "Pt adatoms at an A step (with a square microfacet) of metals' close-packed faces, in which the substrate's metal changes"], "substrate": "The cell has Pd₈₀ and one adatom, in 10.96 × 11.30 Å at 90°, and is 24.4 Å high. It was cut from the fcc crystal (a = 3.875 Å in PBEsol), with close-packed rows along x, and its lowest 40 atoms are held. The slab is the vicinal (3 2 2) face, whose straight steps have no kinks and lie only four or five rows apart. The clean slab was relaxed in each semilocal method, also from one random shake, which found nothing lower by over 0.02 eV. No other reconstruction was tried, whatever the real face does.", "method": {"PBEsol": "Plane-wave PAW in the DFT code, with a cutoff of 420 eV (the middle of a smooth one), 3 × 3 k-points centred on Γ, Gaussian smearing of 0.15 eV extrapolated to zero, and a dipole correction. Sites and saddles were run without spin, unless a test of each found a lower magnetic state. Each site and saddle is converged to 0.03 eV/Å on DFT's own forces, and each saddle's DFT curvature along its path is negative or nearly zero, unless a doubt says otherwise. Forces had an SCF tolerance of 1e-6 eV an atom, which is looser than the default. Each energy had the default, and the program's search for lower electronic states. In a magnetic slab that search keeps the order of the slab's moments.", "r²SCAN+rVV10": "Converged in the same way at its own lattice constant (+0.4%), with a cutoff of 570 eV. Its points began at PBEsol's, and it had no search of its own for other sites or paths.", "RPBE": "Converged in the same way at its own lattice constant (+2.7%), with a cutoff of 420 eV. Its points began at PBEsol's, and it had no search of its own for other sites or paths.", "search": "The learned potential PET-MAD-S v1.6.0, corrected to this case's 31 PBEsol points, proposed the structures. From 19 unlike places it found 6 sites and traced 5 paths between sites, and 3 exchanges with one surface atom, of which DFT followed the lowest if it came within about 0.6 eV of the hops. Every energy here is DFT's, but which sites a saddle joins, and the stability of each point in other directions, rest on that corrected potential.", "left_out": "The energies have no zero-point or thermal part, and no spin–orbit coupling. The cell is neutral, and the surface has no defects but those named."}, "known_errors": ["Against 5 measured barriers along steps, r²SCAN+rVV10's median error is 35% (0.27 eV), and against 10 measured Ehrlich–Schwoebel barriers it is 0.15 eV (120% of their mean size), with 0.68 eV the worst. PBEsol's are 39% and 136%, and RPBE's 30% and 98%. Always guessing the median measured value would err by 18% and 0.05 eV (44%), so both miss our marks. It was noticed afterwards that one measured descent probably counts from a trap at the step's brink. Counted so, r²SCAN+rVV10's median error falls to 0.10 eV (85%), which still misses. Real steps have kinks, at which descent can be easier. On flat faces, mostly of metals, r²SCAN+rVV10's barriers have a median error of 26% against 87 measurements, which misses our mark of 20%.", "Against 26 measured adsorption energies of metal atoms, nearly all on metals, r²SCAN+rVV10's median error is 26% (0.53 eV; always guessing the measured median gives 15%), and it binds too strongly in 21. That misses our mark of 10%.", "A harder search from other starts, begun on another potential, was made for 7 random cases of this sort (1 slower one had not ended, and may do worse). It changed none of 27 barriers by over 0.03 eV, and 1 more had a value in only one of the searches. Rearranged structures are only met by chance, and it met one over 0.1 eV below the usual search's lowest in none of those cases.", "In 4 random cases at steps, one more layer with a finer k-mesh and more vacuum changed barriers by a mean of 0.02 eV (4% of their mean size) and at most 0.05 eV, and adsorption energies by a mean of 0.01 eV (1% or less of their mean size) and at most 0.01 eV. It changed one case's Ehrlich–Schwoebel barriers by more, from +0.09 to -0.06 eV by a hop, and from -0.07 to -0.16 by exchange. Wider terraces weren't tried. "], "meanings": "An adsorption energy is from the clean slab and the free atom, and is negative where the atom binds. The terrace's hop runs along the step, between the first and second rows behind the edge's own. A barrier for descending counts from the lowest site at the brink, or from the terrace's if the brink has none. An Ehrlich–Schwoebel barrier is the descent's saddle less that of the terrace's hop. In an exchange the adatom takes the place of an atom of the edge, and pushes it out to the step's foot. Exchange on the terrace and along the foot isn't covered, though on some (100) faces it is the terrace's easier move.", "doubts": ["Some of these results are doubtful; see the notes after them."], "energies_eV": {"barrier for hopping on the terrace": {"PBEsol": 0.154, "r²SCAN+rVV10": 0.154, "RPBE": 0.13}, "barrier for hopping along the step's foot": {"PBEsol": 0.684, "r²SCAN+rVV10": 0.595, "RPBE": 0.551}, "barrier for descending by a hop": {"PBEsol": 0.737, "r²SCAN+rVV10": 0.733, "RPBE": 0.577}, "Ehrlich–Schwoebel barrier, by a hop": {"PBEsol": 0.491, "r²SCAN+rVV10": 0.594, "RPBE": 0.394}, "barrier for descending by exchange": {"PBEsol": 0.246, "r²SCAN+rVV10": 0.168, "RPBE": 0.21}, "Ehrlich–Schwoebel barrier, by exchange": {"PBEsol": -0.001, "r²SCAN+rVV10": 0.03, "RPBE": 0.027}, "energy at the step's foot, from the terrace": {"PBEsol": -1.133, "r²SCAN+rVV10": -1.088, "RPBE": -0.857}, "adsorption energy at the step's foot": {"PBEsol": -5.715, "r²SCAN+rVV10": -5.435, "RPBE": -4.253}, "adsorption energy in the rearranged structure": {"PBEsol": -6.048}}, "agreement_between_methods": ["The barrier for hopping along the step's foot spans 0.133 eV among these 3 methods, or 22% of their mean size.", "The adsorption energy at the step's foot spans 1.462 eV among these 3 methods, or 28% of their mean size.", "Of descent by a hop and descent by exchange, descent by exchange is lower in PBEsol, r²SCAN+rVV10 and RPBE."], "rates_per_second": {"about": "At 25, 100, 250 and 400 °C, for crossing one copy of that saddle from the site that its barrier counts from, by transition-state theory with no tunnelling or recrossing. Every method takes PBEsol's prefactors, which treat the adatom alone, on a held slab, as a quantum harmonic oscillator. The prefactors haven't been checked against measurements, and an error of 0.1 eV in a barrier changes a rate 49-fold at 25 °C and 5.6-fold at 400 °C.", "hopping on the terrace": {"prefactor": "1.8e12, 1.8e12, 1.8e12, 1.8e12 (from vibrations of 2.1, 2.3 and 4.2 THz at the site, and 2.8 and 4.1 THz across the saddle)", "note": "The barrier is under 3 kT from 250 °C in RPBE, and from 400 °C in PBEsol and r²SCAN+rVV10. The motion is then no longer by separate hops, and the rate is only a scale.", "PBEsol": "4.4e9, 1.5e10, 5.8e10, 1.2e11", "r²SCAN+rVV10": "4.4e9, 1.5e10, 5.8e10, 1.2e11", "RPBE": "1.1e10, 3.1e10, 9.8e10, 1.9e11", "fastest_over_slowest": "2.5, 2.1, 1.7, 1.5"}, "hopping along the step's foot": {"prefactor": "2.8e12, 2.8e12, 2.8e12, 2.8e12 (from vibrations of 2.7, 3.2 and 3.6 THz at the site, and 2.7 and 4.0 THz across the saddle)", "PBEsol": "7.8e0, 1.6e3, 7.3e5, 2.1e7", "r²SCAN+rVV10": "2.5e2, 2.6e4, 5.2e6, 9.9e7", "RPBE": "1.4e3, 1.0e5, 1.4e7, 2.1e8", "fastest_over_slowest": "1.8e2, 63, 19, 9.9"}, "descending by a hop": {"prefactor": "1.7e12, 1.7e12, 1.7e12, 1.7e12 (from vibrations of 2.2, 2.3 and 4.2 THz at the site, and 3.0 and 4.1 THz across the saddle)", "PBEsol": "6.0e-1, 1.9e2, 1.4e5, 5.2e6", "r²SCAN+rVV10": "7.0e-1, 2.2e2, 1.5e5, 5.6e6", "RPBE": "3.0e2, 2.8e4, 4.7e6, 8.2e7", "fastest_over_slowest": "5.1e2, 1.4e2, 35, 16"}, "descending by exchange": {"prefactor": "1.8e12, 1.8e12, 1.8e12, 1.8e12 (assumed to be that for hopping on the terrace, so these rates may be tenfold off or more)", "note": "The barrier is under 3 kT from 400 °C in r²SCAN+rVV10. The motion is then no longer by separate hops, and the rate is only a scale.", "PBEsol": "1.2e8, 8.4e8, 7.5e9, 2.5e10", "r²SCAN+rVV10": "2.5e9, 9.5e9, 4.2e10, 9.7e10", "RPBE": "5.0e8, 2.6e9, 1.7e10, 4.7e10", "fastest_over_slowest": "21, 11, 5.6, 3.8"}}, "sites_and_saddles_in_PBEsol": {"terrace site": {"nearest_neighbours_A": "2 Pd at 2.52, 1 Pd at 2.53", "distance_beyond_the_edge's_row_A": -3.9, "height_over_the_edge's_row_A": 1.98, "most_displaced_atom_of_the_slab": "Pd, by 0.10 Å", "adatom's_Bader_charge_e": -0.14, "adatom's_Hirshfeld_moment_muB": 0.0, "change_in_the_work_function_eV": -0.17, "atoms_around_the_adatom_A": "Pt 0.00 0.00 0.00; Pd -1.45 0.39 -2.02; Pd 1.45 0.39 -2.02; Pd 0.00 -2.01 -1.54; Pd 0.00 2.64 -2.41; Pd 2.73 -1.93 -1.54; Pd -2.74 -1.93 -1.54"}, "saddle on the terrace": {"energy_over_the_terrace_site_eV": 0.154, "nearest_neighbours_A": "2 Pd at 2.47, 1 Pd at 2.73", "distance_beyond_the_edge's_row_A": -3.36, "height_over_the_edge's_row_A": 1.95, "most_displaced_atom_of_the_slab": "Pd, by 0.21 Å", "adatom's_Bader_charge_e": -0.15, "adatom's_Hirshfeld_moment_muB": 0.0, "change_in_the_work_function_eV": -0.15, "adatom's_rough_share_of_the_motion_along_the_path": 0.87, "atoms_around_the_adatom_A": "Pt 0.00 0.00 0.00; Pd -0.91 -1.57 -1.68; Pd 0.64 0.99 -2.18; Pd 1.85 -1.33 -1.51; Pd -2.13 0.85 -1.97; Pd 0.54 -3.74 -1.23; Pd 3.33 0.92 -2.06; Pd -0.81 3.20 -2.51; Pd 0.54 -1.12 -3.96; Pd -3.60 -1.43 -1.63"}, "site at the brink": {"energy_over_the_terrace_site_eV": -0.093, "nearest_neighbours_A": "3 Pd at 2.52", "distance_beyond_the_edge's_row_A": -1.45, "height_over_the_edge's_row_A": 1.93, "most_displaced_atom_of_the_slab": "Pd, by 0.14 Å", "adatom's_Bader_charge_e": -0.16, "adatom's_Hirshfeld_moment_muB": 0.0, "change_in_the_work_function_eV": -0.12, "atoms_around_the_adatom_A": "Pt 0.00 0.00 0.00; Pd 0.00 -1.94 -1.60; Pd 1.43 0.52 -2.01; Pd -1.43 0.52 -2.01; Pd 2.73 -1.79 -1.58; Pd -2.73 -1.79 -1.58; Pd 0.00 2.77 -2.42"}, "saddle of the descent by a hop": {"energy_over_the_terrace_site_eV": 0.645, "nearest_neighbours_A": "2 Pd at 2.43", "distance_beyond_the_edge's_row_A": 1.02, "height_over_the_edge's_row_A": 1.62, "most_displaced_atom_of_the_slab": "Pd, by 0.16 Å", "adatom's_Bader_charge_e": -0.17, "adatom's_Hirshfeld_moment_muB": 0.0, "change_in_the_work_function_eV": 0.01, "adatom's_rough_share_of_the_motion_along_the_path": 0.96, "atoms_around_the_adatom_A": "Pt 0.00 0.00 0.00; Pd -1.52 0.66 -1.78; Pd 1.52 0.66 -1.78; Pd 0.00 2.90 -2.14; Pd -1.38 -1.45 -3.45; Pd 1.38 -1.45 -3.45; Pd 0.00 0.86 -4.02"}, "saddle of the descent by exchange": {"energy_over_the_terrace_site_eV": 0.153, "nearest_neighbours_A": "1 Pd at 2.45, 1 Pd at 2.48, 1 Pd at 2.67, 1 Pd at 2.69", "distance_beyond_the_edge's_row_A": -0.74, "height_over_the_edge's_row_A": 1.48, "most_displaced_atom_of_the_slab": "Pd, by 1.03 Å, with its neighbours 1 Pt at 2.45, 1 Pd at 2.48, 1 Pd at 2.54, 1 Pd at 2.66 Å", "adatom's_Bader_charge_e": -0.18, "adatom's_Hirshfeld_moment_muB": 0.0, "change_in_the_work_function_eV": -0.01, "adatom's_rough_share_of_the_motion_along_the_path": 0.35, "atoms_around_the_adatom_A": "Pt 0.00 0.00 0.00; Pd 1.01 -1.86 -1.23; Pd -1.02 1.40 -1.77; Pd 1.78 1.17 -1.61; Pd -2.21 -0.93 -1.21; Pd -0.86 -0.83 -3.48; Pd 3.39 -0.99 -1.24; Pd 1.83 -0.83 -3.54; Pd 0.43 3.55 -2.13"}, "site at the step's foot": {"energy_over_the_terrace_site_eV": -1.133, "nearest_neighbours_A": "2 Pd at 2.56, 2 Pd at 2.62, 1 Pd at 2.66", "distance_beyond_the_edge's_row_A": 2.25, "height_over_the_edge's_row_A": -0.12, "most_displaced_atom_of_the_slab": "Pd, by 0.15 Å", "adatom's_Bader_charge_e": -0.16, "adatom's_Hirshfeld_moment_muB": 0.0, "change_in_the_work_function_eV": 0.02, "atoms_around_the_adatom_A": "Pt 0.00 0.00 0.00; Pd -1.46 0.12 -2.10; Pd 1.46 0.12 -2.10; Pd -1.38 2.21 -0.27; Pd 1.38 2.21 -0.28; Pd 0.00 -2.19 -1.50; Pd 0.00 2.45 -2.59; Pd 2.75 -2.21 -1.58; Pd -2.75 -2.21 -1.58"}, "saddle along the step's foot": {"energy_over_the_terrace_site_eV": -0.449, "nearest_neighbours_A": "1 Pd at 2.46, 1 Pd at 2.62, 2 Pd at 2.66", "distance_beyond_the_edge's_row_A": 2.8, "height_over_the_edge's_row_A": -0.16, "most_displaced_atom_of_the_slab": "Pd, by 0.30 Å", "adatom's_Bader_charge_e": -0.16, "adatom's_Hirshfeld_moment_muB": 0.0, "change_in_the_work_function_eV": 0.0, "adatom's_rough_share_of_the_motion_along_the_path": 0.82, "atoms_around_the_adatom_A": "Pt 0.00 0.00 0.00; Pd 0.00 0.68 -2.36; Pd 0.00 2.60 -0.36; Pd 1.36 -1.67 -1.56; Pd -1.36 -1.67 -1.56; Pd 2.74 0.63 -2.05; Pd -2.74 0.63 -2.05; Pd 2.74 2.71 -0.37; Pd -2.74 2.71 -0.37; Pd 0.00 -4.01 -1.19"}, "rearranged structure": {"energy_over_the_terrace_site_eV": -1.465, "nearest_neighbours_A": "1 Pd at 2.62, 1 Pd at 2.65, 1 Pd at 2.66, 1 Pd at 2.67, 1 Pd at 2.69, 1 Pd at 2.70, 2 Pd at 2.74", "distance_beyond_the_edge's_row_A": -0.01, "height_over_the_edge's_row_A": -0.03, "most_displaced_atom_of_the_slab": "Pd, by 2.61 Å, with its neighbours 1 Pd at 2.59, 1 Pd at 2.62, 1 Pt at 2.62, 1 Pd at 2.67, 1 Pd at 2.73 Å", "adatom's_Bader_charge_e": -0.2, "adatom's_Hirshfeld_moment_muB": 0.0, "change_in_the_work_function_eV": -0.03, "atoms_around_the_adatom_A": "Pt 0.00 0.00 0.00; Pd 1.31 -2.23 0.45; Pd 1.38 0.21 -2.26; Pd -1.35 2.26 -0.34; Pd -1.39 0.22 -2.26; Pd 1.37 2.29 -0.33; Pd -2.70 -0.03 0.05; Pd 2.74 -0.01 0.07; Pd -0.09 -2.12 -1.73; Pd 0.00 2.56 -2.69; Pd -2.78 -2.13 -1.63; Pd 2.79 -2.12 -1.70"}}, "clean_surface": {"work_function_eV": {"PBEsol": 5.22, "r²SCAN+rVV10": 5.1, "RPBE": 4.89}, "largest_Hirshfeld_moment_of_an_atom_muB": {"PBEsol": 0.0, "r²SCAN+rVV10": 0.48, "RPBE": 0.37}}, "free_atom": {"moment_muB": {"PBEsol": 2.0, "r²SCAN+rVV10": 2.0, "RPBE": 2.0}, "has_fractional_occupations_in": ["PBEsol"]}, "notes_on_the_results": {"doubts": ["The search met a structure in which the atom has gone beneath the surface, or displaced or reacted with its atoms, and which is 0.33 eV lower in PBEsol. So any barriers are those of a metastable adatom. In PBEsol that structure is the exchange's end.", "The clean slab is magnetic in r²SCAN+rVV10 (up to 0.48 μB on an atom) and RPBE (up to 0.37 μB on an atom), but not in PBEsol. That magnetism may be an error of the functional, which its values then carry."]}, "run_times": ["r²SCAN+rVV10 relaxation of a bulk metal in the DFT code (1 atoms): 9 s on 8 vCPUs (AMD EPYC).", "r²SCAN+rVV10 relaxation of a clean slab (80 atoms): 2,208 s on 16 vCPUs (AMD EPYC).", "PBEsol relaxation of a bulk metal in the DFT code (1 atoms): 7 s on 8 vCPUs (AMD EPYC).", "PBEsol relaxation of a clean slab, 2 runs (80 atoms): 190 to 697 s each on 16 vCPUs (Intel Xeon).", "search for sites and paths on the learned potential PET-MAD-S v1.6.0 (81 atoms): 268 s on 8 vCPUs (Intel Xeon).", "PBEsol single points that steer the search in the DFT code, 8 runs (81 atoms): 9 to 20 s each on one H100.", "search for sites and paths on the learned potential PET-MAD-S v1.6.0, corrected to the DFT points so far, 3 runs (81 atoms): 251 to 520 s each on 8 vCPUs (AMD EPYC, Intel Xeon).", "PBEsol points that settle a minimum, and its search for lower states, in the DFT code, 4 runs (81 atoms): 31 to 40 s each on one H100.", "PBEsol points that settle a saddle, and its search for lower states, in the DFT code, 4 runs (81 atoms): 39 to 65 s each on one H100.", "PBEsol single point of a clean slab, with the search for lower states, in the DFT code (80 atoms): 1,566 s on 16 vCPUs (Intel Xeon).", "PBEsol states of a free atom in the DFT code (1 atoms): 16 s on 8 vCPUs (AMD EPYC).", "PBEsol single points for the adatom's vibrations in the DFT code, 6 runs (81 atoms): 20 to 34 s each on one H100.", "r²SCAN+rVV10 single point of a clean slab, with the search for lower states, in the DFT code (80 atoms): 46 s on one H100.", "r²SCAN+rVV10 states of a free atom in the DFT code (1 atoms): 323 s on 8 vCPUs (AMD EPYC).", "r²SCAN+rVV10 points that settle a minimum, and its search for lower states, in the DFT code, 3 runs (81 atoms): 53 to 59 s each on one H100.", "r²SCAN+rVV10 points that settle a saddle, and its search for lower states, in the DFT code, 4 runs (81 atoms): 81 to 102 s each on one H100.", "RPBE relaxation of a bulk metal in the DFT code (1 atoms): 12 s on 8 vCPUs (AMD EPYC).", "RPBE relaxation of a clean slab, 2 runs (80 atoms): 157 to 721 s each on 16 vCPUs (AMD EPYC 9755).", "RPBE single point of a clean slab, with the search for lower states, in the DFT code (80 atoms): 716 s on 16 vCPUs (AMD EPYC 9755).", "RPBE states of a free atom in the DFT code (1 atoms): 24 s on 8 vCPUs (AMD EPYC).", "RPBE points that settle a minimum, and its search for lower states, in the DFT code, 3 runs (81 atoms): 39 to 66 s each on one H100.", "RPBE points that settle a saddle, and its search for lower states, in the DFT code, 4 runs (81 atoms): 45 to 58 s each on one H100."]}